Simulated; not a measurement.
{"formula": "Ag2In2Te3S", "space_group": "C2", "property": "point defect", "of": {"defect": "Te vacancy", "site": ["Te", "2a", 0, 0.735, 0]}, "method": {"name": "DD-RSH-CAM supercell at one k-point, with the atoms held where r²SCAN+rVV10 left them after a search in PBEsol, and corrected for its size", "program": "VASP 6.6.1, with our DFT code for the band gap and the permittivities, and pydefect 0.10.1 for the correction", "known_error": "Seven anion vacancies' levels were 0.2 eV from measured ones on average."}, "notes": ["Charges from +2 to −2 were calculated, in a supercell of 48 atoms whose images lie 11.8 Å apart. There, at one mean-value k-point, away from Γ, VASP relaxed 14 defect structures with PBEsol, and then, with r²SCAN+rVV10, the best at each charge that the defect held. A relaxation stops, often at its first step in the second functional, once it is predicted to gain under 4 meV more in the first or 8 meV in the second, and that gain is counted. One that runs out of steps may have up to 50 meV left. The size correction (after Kumagai and Oba) uses a static permittivity of 11.6 to 12.4 by axis. Of two sites it is on the one that is lowest at a charge of +2, by 0.23 eV in PBEsol. Its other charges were started only there, and on another site its levels may differ.", "Only the nearest neighbours are listed, so longer bonds may be left out.", "The remaining notes are on the crystal's structure and ground state.", "r²SCAN+rVV10 puts Cu's and Ag's filled d levels too high, so such a compound's gap is typically 0.6 to 1.1 eV too narrow, and can close.", "With spin–orbit coupling a gap in r²SCAN+rVV10 is usually too narrow, so it needn't be nearer the real one than the gap without."], "caution": "Some of these results are doubtful; see the notes after them.", "values": {"host_band_gap_eV": 1.32, "stable_charges": [2, 0, -2], "further_charges_may_be_stable": true, "transition_levels": [{"charges": "+2/0", "above_valence_band_eV": 0.33, "below_conduction_band_eV": 1.0}, {"charges": "0/-2", "above_valence_band_eV": 1.29, "below_conduction_band_eV": 0.03}]}, "structure": {"cell": {"a": 13.753, "b": 6.366, "c": 6.272, "beta": 116.12}, "sites": [["Ag", "4c", 0.1113, 0, 0.8247], ["In", "4c", 0.1216, 0.4691, 0.3816], ["Te", "2a", 0, 0.735, 0], ["Te", "4c", 0.248, 0.2225, 0.2353], ["S", "2b", 0, 0.2532, 0.5]], "relaxed_in": "r²SCAN+rVV10", "starting_structure": "a calculated one, made by putting other elements into a structure from the Materials Project or the Crystallography Open Database and relaxing it with the learned potential PET-OMat"}, "ground_state": {"method": "r²SCAN+rVV10", "program": "our DFT code", "energy_above_hull_meV_per_atom": 22, "magnetic_order": "none"}, "notes_on_the_results": {"notes": ["VASP then ran DD-RSH-CAM on five of the defect's structures and on the perfect cell, with the atoms held. Those are the states that were stable in r²SCAN or might become so, and the hybrid hasn't tested any other charge. The valence-band top is the perfect cell's highest level, moved by r²SCAN's step from its k-point to the true top, and the gap of 1.3 eV is DD-RSH-CAM's by our DFT code. These values leave out spin–orbit coupling, which narrows the ground state's gap by 0.11 eV. DD-RSH-CAM's share of exact exchange falls from 100% at short range to 11% at long range, which is the inverse of the crystal's electronic permittivity, and is half way between at 0.4 Å.", "As the Fermi level rises through the gap, the defect's charge seems to go from +2 to 0, then −2. (+2/0) lies 0.33 eV above the valence-band top and 1.00 eV below the conduction-band bottom. It takes more than one electron at once (negative U), and there the charge +1 lies 0.77 eV higher. (0/−2) lies 1.29 eV above the valence-band top and 0.03 eV below the conduction-band bottom. It takes more than one electron at once, and there the charge −1 lies at most 0.03 eV higher (which is what a free electron adds to the charge of 0), so the size of any negative U isn't known.", "Counting from the valence-band top, the study from r²SCAN+rVV10's energies, in HSE06's gap of 1.1 eV, has (+2/0) at 0.16 eV; (0/−2) at 1.01 eV. That puts (+2/0) 0.90 eV and (0/−2) 0.06 eV below HSE06's conduction-band bottom.", "At a charge of +2, one In atom nearby moves 1.0 Å away from the site, and then has 1 S at 2.44 Å and 2 Te at 2.74 Å, while one other In atom moves 0.9 Å away from the site. At a charge of 0, its 2 nearest In (at first 2.80 Å away) move about 0.55 Å inwards, and its 2 nearest Ag (at first 2.81 Å away) move about 0.55 Å outwards. At a charge of −2, one Ag atom nearby moves 1.1 Å towards the site, and then has 1 In at 2.81 Å, 2 Te at 2.92 to 3.04 Å, 1 Ag at 2.94 Å and 1 S at 2.96 Å, while one other Ag atom moves 1.0 Å towards the site.", "That near the conduction-band bottom, and at so high a charge, (0/−2) may not lie in the gap at all, given the error of the correction for the cell's size.", "The study in r²SCAN has these doubts, which the hybrid hasn't tested. A separate search, for the crystal's doping limits, found this defect lower, with a formation energy at the valence-band top of 3.55 eV at a charge of −2, though perhaps on another site. So a stable charge or a level may be missing or wrong here."]}, "run_times": {"this_property": ["Our DFT code, r²SCAN DFPT permittivity and Born charges with their ground state (8 atoms, 147 k-points, further k-points of its own for the field's response): 88 s on 16 vCPUs (Intel Xeon).", "Our DFT code, RPA@r²SCAN dielectric matrix at one q-point with its ground state (8 atoms, 4 k-points, 1,028 empty bands, 150 eV screening cutoff): 26 s on 16 vCPUs (AMD EPYC).", "Our DFT code, DD-RSH-CAM single point (8 atoms, 60 k-points): 1.9 min on 16 vCPUs (AMD EPYC).", "Our DFT code, DD-RSH-CAM's screened stand-in single point with band energies (8 atoms, 60 k-points, bands at 1 k-point): 2.5 min on 16 vCPUs (AMD EPYC).", "Our DFT code, r²SCAN single point, 2 runs (8 atoms): 9 s (36 k-points) and 50 s (147 k-points) on 4 vCPUs.", "Our DFT code, r²SCAN single point with band energies, 3 runs (8 atoms): from 18 s (96 k-points, bands at 5 k-points) to 88 s (96 k-points, bands at 141 k-points) on 4 vCPUs, summing to 2.1 min.", "Our DFT code, HSE06 single point with band energies (8 atoms, 60 k-points, bands at 1 k-point): 2.1 min on 16 vCPUs (AMD EPYC).", "Our DFT code, HSE06 single point (8 atoms, 60 k-points): 2.0 min on 16 vCPUs (AMD EPYC).", "Our DFT code, r²SCAN DFPT Γ-point phonons, permittivity and Born charges with their ground state (8 atoms, 147 k-points, further k-points of its own for the field's response): 9.1 min on 4 vCPUs (Intel Xeon 6975P-C).", "pydefect, finite-size charge corrections, 22 runs: 2 to 3 s each on 4 vCPUs, summing to 45 s.", "Its runs, timed or not, include those on the perfect crystal, and the semilocal search for the defect's structures."]}}